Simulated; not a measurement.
{"formula": "SrCa5O6", "space_group": "C2/m", "property": "Seebeck coefficient against doping and temperature", "of": {"carriers": "holes"}, "method": {"name": "Boltzmann equation at a constant relaxation time, on HSE06's bands with spin–orbit coupling, as our own script fitted them to its levels and r²SCAN's", "program": "The DFT code and BoltzTraP2 26.3.1"}, "notes": ["BoltzTraP2 interpolated the bands from 478 k-points that symmetry leaves distinct, and misses further points near the edges by about 2 meV.", "Each mass is that of one parabolic band with as many holes and the same conductivity or Seebeck coefficient.", "The values without an axis are for grains of all orientations side by side. In so low a symmetry the axes are the conductivity's principal ones, which are found anew at each doping and temperature.", "While one sign of carrier conducts, the coefficient depends on how the relaxation time changes with energy, and not on its length. The second set of values has scattering in proportion to the density of states, which in doped crystals missed measurements by more, nearly always falling short, and sometimes had the wrong sign.", "Doping only moves the Fermi level in the static crystal's bands, which is crude at 10²¹ per cm³. Phonon drag and polarons are left out, and whether the crystal can be so doped or so heated isn't calculated.", "The remaining notes are on the crystal's structure and ground state.", "The gap in r²SCAN is typically 20 to 30% too narrow, by our tests."], "caution": "Some of these results are doubtful; see the notes after them.", "values": {"net_doping_per_cm3": [1e+18, 1e+19, 1e+20, 1e+21], "seebeck_coefficient_microvolt_per_K": {"300 K": [638, 441, 253, 106], "600 K": [755, 557, 361, 183], "900 K": [816, 617, 420, 230]}, "seebeck_coefficient_with_scattering_by_density_of_states_microvolt_per_K": {"300 K": [553, 356, 177, 59], "600 K": [669, 471, 278, 111], "900 K": [732, 534, 337, 153]}, "seebeck_coefficient_by_axis_microvolt_per_K": {"best conducting": {"300 K": [634, 437, 250, 105], "600 K": [755, 557, 362, 186], "900 K": [820, 622, 424, 236]}, "second": {"300 K": [641, 444, 256, 107], "600 K": [755, 557, 361, 181], "900 K": [812, 614, 416, 225]}, "third": {"300 K": [640, 443, 255, 106], "600 K": [755, 557, 361, 181], "900 K": [814, 616, 419, 229]}}, "conductivity_over_relaxation_time_1e18_per_ohm_m_s": {"300 K": [0.018, 0.18, 1.8, 18], "600 K": [0.017, 0.17, 1.7, 17], "900 K": [0.016, 0.16, 1.5, 15]}, "conductivity_over_relaxation_time_by_axis_1e18_per_ohm_m_s": {"best conducting": {"300 K": [0.02, 0.2, 1.9, 18], "600 K": [0.018, 0.18, 1.8, 18], "900 K": [0.017, 0.17, 1.7, 16]}, "second": {"300 K": [0.018, 0.18, 1.8, 17], "600 K": [0.017, 0.17, 1.7, 17], "900 K": [0.015, 0.15, 1.5, 14]}, "third": {"300 K": [0.017, 0.17, 1.7, 17], "600 K": [0.017, 0.17, 1.7, 16], "900 K": [0.015, 0.15, 1.5, 14]}}, "fermi_level_below_the_valence_band_top_eV": {"300 K": [-0.12, -0.06, 0.01, 0.11], "600 K": [-0.31, -0.19, -0.06, 0.08], "900 K": [-0.52, -0.35, -0.16, 0.03]}, "conductivity_mass_in_electron_masses": {"300 K": [1.5, 1.5, 1.6, 1.6], "600 K": [1.6, 1.6, 1.6, 1.7], "900 K": [1.8, 1.8, 1.8, 1.9]}, "seebeck_mass_in_electron_masses": {"300 K": [3.1, 3.1, 3.2, 3.9], "600 K": [3.8, 3.8, 3.8, 4.1], "900 K": [4.0, 4.0, 4.1, 4.1]}, "highest_power_factor_over_relaxation_time_1e10_W_per_m_K2_s": {"300 K": 20, "600 K": 56, "900 K": 79}, "doping_at_that_power_factor_per_cm3": {"300 K": 1e+21, "600 K": 1e+21, "900 K": 1e+21}, "seebeck_coefficient_at_that_power_factor_microvolt_per_K": {"300 K": 106, "600 K": 183, "900 K": 230}, "gap_of_these_bands_eV": 5.18}, "structure": {"cell": {"a": 5.954, "b": 10.314, "c": 5.949, "beta": 109.48}, "sites": [["Sr", "2a", 0, 0, 0], ["Ca", "2d", 0, 0.5, 0.5], ["Ca", "4g", 0, 0.3334, 0], ["Ca", "4h", 0, 0.1683, 0.5], ["O", "4i", 0.2582, 0, 0.7435], ["O", "8j", 0.2433, 0.3281, 0.7462]], "relaxed_in": "r²SCAN", "starting_structure": "a calculated one from the Alexandria database"}, "ground_state": {"method": "r²SCAN", "program": "dft", "energy_above_hull_meV_per_atom": 19, "magnetic_order": "none"}, "notes_on_the_results": {"notes": ["The bands are r²SCAN's, corrected by a fit to HSE06's own levels at 43 k-points. Near the edges the fit misses a point that is left out of it by about 4 meV, on average.", "The bands have a gap of 5.18 eV, against a gap of 4.09 eV in r²SCAN with spin–orbit coupling.", "Within 0.3 eV of their top, the valence bands have maxima at Γ (one valley, shared by 2 bands) and at Γ (one valley, 0.05 eV lower).", "The highest power factor is sought among the dopings of 10¹⁷ to 10²¹ per cm³ that give the coefficient the carriers' own sign, and leave the Fermi level within 0.5 eV of the gap. At 300, 600 and 900 K it is still rising at one of those limits."], "on_the_method": {"known_error": "In our only tests with gaps over 1 eV in r²SCAN, on three oxides and TiCoSb, whose gaps reach 2.2 eV, it fell short of all 14 measured coefficients, typically by a third."}}, "run_times": {"this_property": ["r²SCAN+SOC single point with band energies, 8 runs (12 atoms, 60 k-points): from 10 s (bands at 10 k-points) to 35 s (bands at 134 k-points) on 16 vCPUs (AMD EPYC), summing to 2.9 min.", "Gaussian-process model of a hybrid's correction to the bands, 3 runs: 2 to 4 s each on 4 vCPUs (AMD EPYC), summing to 9 s.", "HSE06+SOC single point with band energies, 2 runs (12 atoms, 3×3×3 k-mesh, light settings): 96 s (bands at 18 k-points) and 1.9 min (bands at 15 k-points) on 16 vCPUs (AMD EPYC).", "BoltzTraP2, band interpolation and Boltzmann transport (12 atoms, 15 bands, 478 irreducible k-points): 9 s on 4 vCPUs (AMD EPYC).", "BoltzTraP2, band interpolation and search for valleys (12 atoms, 15 bands, 478 irreducible k-points): 7 s on 4 vCPUs (AMD EPYC).", "Together these used 1.7 vCPU-hours."]}}